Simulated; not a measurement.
{"material": "amorphous Si₇₃C₂₇ at 2.199 g/cm³", "family": "covalent amorphous films", "design": {"base": "Si", "second": "C", "second_percent": 27, "third": null, "third_percent": 0, "fourth": null, "fourth_percent": 0, "packing": 90}, "nominal_atomic_percent": {"C": 27.0, "Si": 73.0}, "method": "One cell of this glass, which learned potentials quenched from the melt and DFT then relaxed. One cell's values scatter about the glass's. Springs hindered gas molecules from forming while it was hot, and where there is Si they also hinder any O from bonding to C or H. The density is an input. So fast a quench leaves far more dangling bonds than a real film has, and the composition may really crystallise or unmix. VASP then calculated the cells in r²SCAN+rVV10 at one k-point, without spin. A learned potential proposes how the ions follow a strain or a field, and directions in which it slides are pinned. That can leave one cell's modulus a fifth too high. The moduli are Voigt's averages, an upper bound. Neighbours are counted within 0.4 Å of the sum of their covalent radii but not across four-membered rings, and their means are over the atoms other than hydrogen. The mean bond length averages each kind of bond's median, and leaves out bonds to hydrogen. The formation energy is from the elements' crystals and molecules, with no correction. The electrons' responses are plain r²SCAN's. The spectrum is of independent electrons on a finer mesh, with the empty bands raised by HSE06's shift. The index is at 633 nm, from ε∞ in a finite field, with that spectrum's dispersion.", "check_against_measurements": {"summary": "Against measurements on deposited films, at their measured densities, this method's mean error, and its root-mean-square error in a change, were: Young's modulus 15% high and 31% (9 cases, and 4 with no value); index 31% high and 76% (10 cases, and 7 with no value); dielectric constant κ 4% low and 23% (13 cases, and 1 with no value). Over amorphous materials of all sorts, they were 1% high and 2% for 50 bond lengths, and 1% high and 13% for 53 coordination numbers. The index did no better than predicting no change. No formation energy or thermal conductivity was compared.", "properties": {"Young's modulus": {"bar": "missed, with an error in a change of 31%, against a bar of 22% and 143% for predicting no change", "least_change_taken_as_resolved": "37%"}, "dielectric constant κ": {"bar": "missed, with an error in a change of 23%, against a bar of 15% and 40% for predicting no change", "least_change_taken_as_resolved": "27%"}, "mean bond length": {"bar": "missed, with an error in a change of 2.7% among films, against a bar of 2% and 22% for predicting no change", "least_change_taken_as_resolved": "4%"}, "mean coordination number": {"bar": "missed, with an error in a change of 13% (15% among films), against a bar of 10% and 69% for predicting no change", "least_change_taken_as_resolved": "17%"}}, "failed": {"refractive index": "an error in a change of 76%, against a bar of 3.5% and 18% for predicting no change"}}, "atoms_in_the_cell": {"C": 27, "Si": 73}, "density_g_per_cm3": 2.199, "youngs_modulus_gpa": 125.669, "mean_coordination": 3.84, "mean_bond_length_angstrom": 2.15, "formation_energy_ev_per_atom": 0.339, "pressure_gpa": -5.83, "bulk_modulus_gpa": 62.626, "shear_modulus_gpa": 53.909, "failures": [], "structure_from_the_learned_potential": {"cubic_cell_side_angstrom": 12.149, "positions_angstrom": {"C": [[1.654, 1.679, 4.589], [4.099, 10.075, 2.233], [7.925, 7.522, 5.332], [3.909, 11.618, 4.75], [8.376, 11.526, 1.51], [5.454, 5.942, 1.043], [3.109, 1.05, 7.125], [6.695, 10.449, 4.088], [12.094, 1.496, 7.083], [0.78, 2.755, 9.87], [2.666, 7.561, 1.594], [1.446, 11.841, 9.241], [2.991, 5.762, 11.357], [5.56, 0.587, 2.173], [10.603, 0.41, 9.435], [7.063, 8.782, 1.571], [3.617, 10.273, 7.514], [5.427, 8.983, 6.182], [4.877, 8.496, 11.69], [5.343, 7.56, 3.559], [1.958, 3.803, 7.062], [2.771, 8.606, 4.744], [8.053, 6.082, 2.642], [1.085, 10.914, 3.353], [10.503, 7.847, 3.673], [10.482, 5.317, 4.365], [1.25, 11.093, 6.072]], "Si": [[11.728, 11.919, 6.248], [5.071, 11.321, 3.298], [7.139, 11.377, 5.755], [0.343, 10.426, 9.974], [5.564, 10.433, 7.389], [3.026, 12.021, 10.409], [7.909, 10.108, 2.682], [2.326, 3.549, 8.823], [2.667, 0.884, 0.448], [6.427, 8.068, 10.624], [1.959, 4.497, 3.601], [8.997, 10.727, 12.023], [8.488, 2.329, 3.705], [9.825, 3.011, 11.065], [0.411, 2.747, 3.667], [1.643, 2.129, 6.448], [4.397, 1.108, 5.651], [2.26, 10.833, 1.765], [8.945, 1.357, 9.576], [7.013, 1.54, 5.617], [10.952, 11.789, 11.174], [11.693, 4.229, 10.088], [8.27, 2.436, 7.505], [7.404, 11.938, 10.689], [9.629, 0.645, 2.29], [3.669, 8.817, 8.63], [6.587, 11.925, 0.864], [3.845, 9.872, 5.69], [4.937, 7.437, 7.134], [11.381, 8.121, 5.344], [1.773, 9.01, 0.327], [2.01, 11.991, 4.582], [3.141, 6.883, 5.637], [6.51, 7.097, 2.196], [3.661, 8.412, 3.027], [10.525, 4.876, 7.956], [3.454, 9.477, 10.861], [11.23, 6.392, 2.757], [6.487, 5.309, 11.777], [9.065, 6.627, 4.104], [1.575, 5.139, 5.923], [3.953, 6.907, 0.335], [9.314, 6.356, 1.193], [11.477, 5.857, 5.939], [8.538, 10.315, 7.595], [8.244, 8.401, 0.147], [1.401, 6.142, 1.923], [6.834, 6.189, 6.208], [6.415, 8.641, 4.705], [9.181, 8.783, 6.017], [1.056, 2.546, 11.831], [3.738, 1.617, 8.79], [0.155, 1.179, 8.96], [1.129, 9.586, 4.853], [10.615, 2.752, 6.812], [5.304, 4.4, 2.266], [7.92, 4.84, 7.926], [5.009, 5.898, 4.415], [8.506, 4.379, 0.225], [1.367, 5.011, 11.941], [3.264, 2.513, 3.977], [2.306, 11.535, 7.563], [4.355, 1.927, 1.94], [11.317, 11.488, 3.711], [7.65, 4.175, 2.422], [10.437, 3.415, 4.53], [10.659, 11.059, 8.242], [5.49, 9.695, 0.924], [3.657, 5.275, 9.807], [6.084, 5.799, 9.557], [6.863, 10.075, 9.278], [9.877, 9.583, 3.773], [11.015, 1.605, 0.429]]}}, "structure_relaxed_by_dft": {"cubic_cell_side_angstrom": 12.149, "positions_angstrom": {"C": [[1.657, 1.689, 4.561], [4.123, 10.076, 2.235], [7.925, 7.531, 5.372], [3.919, 11.632, 4.738], [8.413, 11.526, 1.492], [5.503, 5.982, 1.044], [3.151, 1.04, 7.051], [6.704, 10.45, 4.107], [12.092, 1.535, 7.046], [0.709, 2.831, 9.886], [2.723, 7.535, 1.659], [1.539, 12.085, 9.136], [3.019, 5.741, 11.386], [5.616, 0.589, 2.179], [10.606, 0.459, 9.408], [7.07, 8.795, 1.57], [3.599, 10.278, 7.508], [5.417, 8.975, 6.204], [4.846, 8.504, 11.685], [5.367, 7.571, 3.58], [2.025, 3.794, 7.07], [2.78, 8.606, 4.736], [8.061, 6.089, 2.668], [1.077, 10.896, 3.345], [10.497, 7.865, 3.701], [10.481, 5.331, 4.384], [1.228, 11.097, 6.046]], "Si": [[11.704, 11.963, 6.196], [5.086, 11.322, 3.291], [7.132, 11.35, 5.797], [0.444, 10.437, 9.679], [5.536, 10.425, 7.418], [3.015, 11.863, 10.513], [7.925, 10.116, 2.681], [2.28, 3.523, 8.852], [2.63, 0.855, 0.472], [6.398, 8.1, 10.609], [2.022, 4.491, 3.576], [9.052, 10.709, 11.992], [8.48, 2.313, 3.677], [9.787, 3.003, 11.077], [0.421, 2.843, 3.779], [1.658, 2.132, 6.437], [4.44, 1.135, 5.616], [2.258, 10.75, 1.744], [8.939, 1.378, 9.56], [7.02, 1.525, 5.618], [11.018, 11.723, 11.082], [11.624, 4.284, 10.142], [8.303, 2.426, 7.483], [7.451, 11.916, 10.695], [9.664, 0.639, 2.256], [3.461, 8.829, 8.64], [6.622, 11.942, 0.843], [3.85, 9.873, 5.674], [4.841, 7.451, 7.166], [11.393, 8.109, 5.398], [1.64, 8.817, 0.442], [2.012, 11.992, 4.563], [3.134, 6.857, 5.591], [6.541, 7.125, 2.221], [3.707, 8.419, 3.037], [10.527, 4.89, 7.963], [3.303, 9.36, 10.916], [11.247, 6.418, 2.79], [6.583, 5.404, 11.801], [9.066, 6.637, 4.134], [1.564, 5.109, 5.926], [3.976, 6.914, 0.367], [9.332, 6.366, 1.22], [11.504, 5.862, 5.949], [8.55, 10.334, 7.587], [8.262, 8.403, 0.148], [1.429, 6.158, 1.962], [6.806, 6.225, 6.252], [6.427, 8.644, 4.728], [9.223, 8.83, 5.989], [1.045, 2.546, 11.835], [3.278, 1.373, 8.868], [0.123, 1.277, 8.933], [1.123, 9.574, 4.846], [10.622, 2.782, 6.802], [5.304, 4.413, 2.256], [7.927, 4.831, 7.922], [5.034, 5.893, 4.409], [8.539, 4.359, 0.283], [1.354, 5.007, 11.985], [3.277, 2.488, 3.927], [2.317, 11.55, 7.464], [4.366, 1.883, 1.914], [11.32, 11.489, 3.699], [7.639, 4.184, 2.448], [10.399, 3.437, 4.525], [10.657, 11.134, 8.177], [5.495, 9.7, 0.902], [3.724, 5.122, 9.898], [6.107, 5.798, 9.554], [6.875, 10.09, 9.264], [9.866, 9.602, 3.792], [11.018, 1.55, 0.367]]}}, "run_times": ["melt and quenches on learned NEPs in LAMMPS, and an anneal on PET-MAD-S 1.6, 6 runs (100 atoms): 2,078 to 3,141 s each on 4 vCPUs (Intel Xeon).", "r²SCAN+rVV10 relaxation in VASP, 6 runs (100 atoms): 343 to 1,399 s each on 16 vCPUs (AMD EPYC, Intel Xeon).", "r²SCAN response to a field in VASP, with no result, 2 runs: 51 to 95 s each on 16 vCPUs (AMD EPYC, Intel Xeon).", "r²SCAN+rVV10 elastic constants in VASP, 6 runs (100 atoms): 679 to 1,613 s each on 16 vCPUs (AMD EPYC, Intel Xeon).", "HSE06 levels in VASP, 4 runs (100 atoms): 94 to 148 s each on 16 vCPUs (AMD EPYC, Intel Xeon).", "r²SCAN optical spectrum in VASP, 4 runs (100 atoms): 317 to 697 s each on 16 vCPUs (AMD EPYC, Intel Xeon).", "r²SCAN response to a field in VASP, 2 runs (100 atoms): 1,521 to 2,594 s each on 16 vCPUs (AMD EPYC).", "r²SCAN+rVV10 force constants in VASP, 2 runs (100 atoms): 415 to 489 s each on 16 vCPUs (AMD EPYC, Intel Xeon)."]}